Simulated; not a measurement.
{"formula": "CaLaMgGa", "space_group": "F-43m", "property": "optical response and colour of a metal", "method": {"name": "r²SCAN", "program": "dft", "known_error": "In our tests on 21 metals, its reflectance near 633 nm missed the measured one by 4 percentage points in the median, but by 19 to 28 in copper, TiN and AuAl₂, and in an earlier test by 38 in VN."}, "notes": ["The spectrum is that of independent particles, without local fields or spin–orbit coupling. The free electrons' damping isn't calculated, but taken as 0.1 eV. The transitions between bands are smeared by 0.1 eV, and their lifetimes, which would smooth peaks and dips, are left out.", "A reflectance is a flat surface's at normal incidence, and the colour is that of its mirror reflection in daylight. They and ε are means over polarisations. The film is free-standing and has that mean ε, and the sunlight is AM1.5G. The sphere is far smaller than the wavelength, and a value for a range is a mean over photon energy.", "r²SCAN misplaces the f levels of La, so the transitions from or to them are unreliable.", "The lowest plasmon is taken as the first energy at which ε₁ rises through zero with an ε₂ under 2, or under 5 if that zero is sharp. The strongest peak of energy loss can lie far higher. Over 8 eV ε₁ often grazes zero, so the plasmon can be many eV wide, and another zero could have counted. Its energy hasn't been tested against measurement."], "values": {"unscreened_plasma_energy_of_free_electrons_eV": 3.06, "lowest_plasmon_eV": 10.76, "interband_onset_eV": null, "reflectance_percent": {"450 nm": 69, "550 nm": 67, "633 nm": 60, "650 nm": 59}, "permittivity_at_633_nm": {"ε1": -0.33, "ε2": 30}, "interband_ε2": {"0.5 eV": 23, "0.75 eV": 46, "1 eV": 26, "1.25 eV": 20, "1.5 eV": 22, "2 eV": 30, "3 eV": 5.7, "5 eV": 4.9}, "plasmonic_quality_−ε1/ε2_at_633_nm": 0.01, "colour_CIELAB": {"L*": 85, "a*": -5, "b*": -2, "C*": 5}, "sunlight_absorbed_by_an_opaque_piece_percent": 40, "daylight_through_a_10_nm_film_percent": 17, "absorption_of_a_small_sphere_in_water_um2_per_um3": {"400 to 700 nm": 20, "700 to 1350 nm": 5.4}, "mean_interband_ε2_from_800_to_2500_nm": 28}, "structure": {"cell": {"a": 7.635}, "sites": [["Ca", "4a", 0, 0, 0], ["La", "4b", 0.5, 0.5, 0.5], ["Mg", "4c", 0.25, 0.25, 0.25], ["Ga", "4d", 0.75, 0.75, 0.75]], "relaxed_in": "r²SCAN", "starting_structure": "a calculated one from the Alexandria database"}, "ground_state": {"method": "r²SCAN", "program": "dft", "energy_above_hull_meV_per_atom": 79, "magnetic_order": "none"}, "notes_on_the_results": {"notes": ["The mean ε₁ first rises through zero at 0.56 eV, but with an ε₂ of 28 that is too damped to count as a plasmon. The lowest zero that is sharp, or has little loss, is the plasmon at 10.76 eV.", "Up to 8 eV, the mean ε₂ of the transitions between bands has local peaks of 49 at 0.8 eV, 30 at 2.0 eV, 7.5 at 3.4 eV and 2.6 at 7.4 eV. It is already over 1 at 0.3 eV, the lowest energy that is looked at, so no onset is given. A clear window, in which it stays under 1 just above the plasmon, is looked for only where the plasmon lies under 5 eV.", "Between 0.5 and 5 eV, a small sphere of it in water absorbs with its most prominent peak at 3.12 eV, where its cross-section for each volume is 59 μm² per μm³ and ε is −3.4 + 5.6i. By 5 eV that cross-section has risen further, to 108. The sphere's plasmon needs ε₁ near −3.5 and a small ε₂."]}, "run_times": {"this_property": ["r²SCAN single point with independent-particle optics (4 atoms, 8×8×8 k-mesh, 71 bands, k·p interpolation between the k-points): 31 s on 4 vCPUs (AMD EPYC)."]}}